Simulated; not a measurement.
{"material": "amorphous Si₈₂Zr₁₈ oxynitride with 67% N", "nominal_atomic_percent": {"N": 40.18, "O": 19.79, "Si": 32.82, "Zr": 7.21}, "how_its_cells_were_made": "The learned potential PET-MAD-S 1.6 cooled 6 melts of about 100 atoms (starting temperature 3600 to 4100 K) at 80 to 90 K/ps, with its pressure corrected to DFT's, to 45% of their starting temperature, and then to 300 K in a few ps. VASP, in r²SCAN+rVV10 without spin, then relaxed each glass's atoms and volume at 0 K. Springs kept the hot anions from pairing. So fast a quench leaves more disorder than a real glass has, and the composition may really crystallise or unmix.", "cell": "Number 5 of 6. One cell's values scatter about the glass's.", "atoms_in_the_cell": {"N": 42, "O": 19, "Si": 34, "Zr": 7}, "structure": {"method": "A learned potential's quench, last relaxed in r²SCAN+rVV10 by our DFT code.", "cubic_cell_side_angstrom": 10.789, "positions_angstrom": {"N": [[10.65, 2.7, 2.58], [5.95, 4.74, 6.72], [7.28, 0.19, 2.88], [9.63, 9.26, 2.82], [6.49, 7.63, 9.81], [6.79, 5.75, 4.36], [4.01, 3.2, 5.03], [3.73, 7.44, 2.43], [2.08, 0.76, 0.2], [1.55, 2.23, 4.31], [0.28, 6.32, 6.05], [8.64, 4.5, 2.76], [9.35, 1.16, 7.08], [9.7, 0.7, 4.35], [4.03, 2.78, 10.68], [5.19, 9.85, 5.83], [5.24, 9.53, 1.03], [4.52, 7.54, 7.71], [6.07, 8.63, 3.62], [5.24, 2.67, 7.78], [9.24, 6.96, 4.17], [0.49, 10.53, 8.64], [3.68, 7.53, 10.29], [4.83, 0.57, 3.42], [10.52, 4.75, 8.38], [8.21, 8.71, 0.49], [10.48, 9.44, 6.23], [7.67, 3.79, 8.88], [2.38, 3.17, 1.86], [1.78, 3.08, 6.92], [8.89, 6.11, 10.14], [2.15, 6.15, 8.23], [8.14, 9.7, 5.24], [1.35, 2.56, 9.58], [1.15, 7.61, 3.76], [7.22, 6.43, 1.74], [10.21, 7.27, 1.53], [2.33, 9.15, 1.51], [5.18, 5.17, 9.52], [6.58, 2.13, 5.24], [4.89, 4.73, 1.69], [8.43, 3.09, 0.64]], "O": [[10.73, 9.92, 0.48], [8.3, 5.92, 7.23], [9.43, 1.54, 9.67], [1.44, 4.95, 3.83], [5.35, 10.23, 8.87], [2.74, 5.06, 10.69], [6.16, 2.59, 2.6], [3.01, 9.47, 4.22], [10.69, 4.66, 0.88], [3.21, 0.76, 5.83], [6.81, 1.37, 10.03], [8.49, 10.01, 8.84], [2.89, 6.54, 5.56], [0.86, 6.77, 10.33], [6.98, 7.62, 6.15], [2.18, 8.65, 7.25], [10.63, 7.7, 8.1], [3.07, 0.51, 8.53], [0.97, 0.24, 2.67]], "Si": [[3.03, 7.06, 7.1], [1.4, 6.27, 4.82], [8.1, 2.42, 9.94], [9.69, 8.9, 1.17], [4.26, 4.49, 0.1], [8.65, 10.32, 3.65], [9.58, 0.4, 8.51], [3.84, 8.48, 0.99], [0.24, 1.35, 3.58], [6.01, 4.14, 8.33], [10.35, 7.73, 3.16], [1.27, 3.48, 3.14], [2.34, 2.48, 0.29], [1.64, 0.82, 9.31], [9.64, 3.66, 1.68], [9.44, 0.04, 5.91], [0.6, 9.16, 7.6], [2.58, 2.38, 5.66], [1.32, 10.45, 1.21], [2.49, 8.42, 3.07], [6.41, 1.43, 3.78], [6.55, 8.99, 5.21], [8.81, 5.1, 8.68], [7.67, 7.13, 0.16], [10.37, 6.14, 0.31], [4.04, 10.6, 4.75], [6.92, 5.92, 6.06], [5.04, 6.97, 9.28], [5.82, 9.99, 2.58], [0.91, 3.45, 8.21], [5.48, 3.1, 6.03], [8.15, 6.0, 3.31], [2.37, 6.44, 9.94], [0.51, 6.17, 7.7]], "Zr": [[5.49, 6.66, 2.92], [4.09, 9.68, 7.51], [6.96, 9.75, 10.09], [4.14, 2.96, 2.92], [9.29, 7.74, 6.12], [6.98, 4.14, 1.6], [4.84, 1.47, 9.3]]}}, "density": {"method": "The volume that VASP's r²SCAN+rVV10 gave after the learned potential's quench.", "known_error": "It was 4% from the measured density (root mean square) in 45 oxide glasses and dense films.", "g_per_cm3": 3.29}, "thermal_conductivity": {"method": "Calculated by the harmonic theory of Allen and Feldman, in r²SCAN+rVV10 without spin, by our plane-wave PAW DFT code. That relaxed the cell's atoms again at its volume, to 0.003 eV/Å, and found its force constants by perturbation theory, at 500 eV and Γ. They were interpolated to 4×4×4 wavevectors, with the long-ranged forces of the Born charges. A mode's diffusivity sums its couplings to the others by the heat flux, and we gave that sum's delta function a Gaussian's standard deviation of 1.6 meV, which is four spacings of the lower half of the modes. The modes have Bose–Einstein statistics, and the structure is frozen at every temperature. Anharmonicity, the long free paths of sound waves, any electrons' heat and a film's interfaces are left out.", "known_error": "It usually reads low, and it failed its check on films. For about 55 bulk oxide glasses at room temperature, it gave a median 0.8 of the measured value, and 0.65 to 1.1 for eight in ten. About a quarter of those were measured as diffusivities, which we multiplied by our own heat capacities. For 19 oxide and nitride films the median was 0.8 too, but that range was 0.5 to 1.6, and it predicted the changes between one laboratory's films no better than assuming none. In–Zn and In–Ga–Zn oxides read 0.45 to 0.75, and no oxide of Hf or Zr could be checked. Other temperatures are nearly unchecked, and the cold values can be much lower still, as Si₃N₄'s was at 100 K.", "at_300_k_w_per_m_k": 1.02, "along_x_y_and_z_at_300_k_w_per_m_k": [1.05, 0.97, 1.05], "by_temperature_w_per_m_k": {"100 K": 0.417, "150 K": 0.636, "200 K": 0.803, "250 K": 0.928, "300 K": 1.02, "400 K": 1.15, "500 K": 1.23, "600 K": 1.28}}, "dielectric_response": {"method": "Perturbation theory in r²SCAN+rVV10 by our DFT code, on a shifted 2×2×2 mesh, with the ions' part from the harmonic modes at Γ. One soft mode can dominate that part in a cell.", "known_error": "These weren't themselves checked against measurements. In 356 oxide cells both constants were a median 2% above those of a method in VASP, whose static constant erred by about 25% against measured oxides. That one was 1.6 to 1.8 times too high for five of nine films with much La or Zr, and only 0.4 to 0.6 of the four highest measured constants, those of Nb₂O₅, SrTa₂O₆, LaLuO₃ and a bismuth borate.", "electronic_dielectric_constant": 3.98, "static_dielectric_constant": 9.18, "mean_born_charges_e": {"N": -2.45, "O": -2.14, "Si": 3.31, "Zr": 4.44}}, "run_times": ["r²SCAN+rVV10 relaxation, perturbation theory with a field and Allen–Feldman sums in our DFT code (102 atoms): 436 s on 16 vCPUs (AMD EPYC)."]}